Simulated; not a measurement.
{"formula": "In3AlF6", "space_group": "Fmmm", "property": "electric field gradients and quadrupole couplings", "method": {"name": "r²SCAN", "program": "dft", "known_error": "In our tests on 74 crystals, 83 quadrupole couplings of various elements lay typically 10% from the measured ones, and within 25% four times in five, though small ones can be far off."}, "notes": ["The gradients are for atoms at rest. Vzz is the tensor's principal value of largest size. A coupling is the size of eQVzz/h, for the isotope's tabulated quadrupole moment Q (Stone, IAEA, INDC(NDS)-0833, 2021). A site's number counts its element's sites in the structure's order.", "Spin–orbit coupling is left out, which can move the gradients at and beside In. In our tests it moved some heavy elements' by next to nothing, and Bi's in Bi₂Se₃ by over half.", "The remaining notes are on the crystal's structure and ground state.", "The gap of a halide in r²SCAN is typically 25 to 35% too narrow, by our tests."], "structure": {"cell": {"a": 7.367, "b": 8.866, "c": 10.456}, "sites": [["In", "4a", 0, 0, 0], ["In", "8f", 0.25, 0.25, 0.25], ["Al", "4b", 0, 0, 0.5], ["F", "8h", 0, 0.2957, 0], ["F", "16n", 0.1747, 0, 0.3771]], "relaxed_in": "r²SCAN", "starting_structure": "a calculated one from the Alexandria database"}, "values": {"sites": {"In1": {"Vzz_1e21_V_per_m2": 3.98, "asymmetry": 0.47, "isotope": "115In", "quadrupole_coupling_size_MHz": 74.4, "highest_NQR_line_MHz": 12.2}, "In2": {"Vzz_1e21_V_per_m2": -4.5, "asymmetry": 0.21, "isotope": "115In", "quadrupole_coupling_size_MHz": 84.0, "highest_NQR_line_MHz": 13.9}, "Al": {"Vzz_1e21_V_per_m2": -0.35, "asymmetry": 0.41, "Vzz_axis": "along b (towards a neighbouring F)", "isotope": "27Al", "quadrupole_coupling_size_MHz": 1.22, "highest_NQR_line_MHz": 0.356}, "F1": {"Vzz_1e21_V_per_m2": 6.3, "asymmetry": 0.19}, "F2": {"Vzz_1e21_V_per_m2": 4.77, "asymmetry": 0.22}}}, "ground_state": {"method": "r²SCAN", "program": "dft", "energy_above_hull_meV_per_atom": 110, "magnetic_order": "none"}, "notes_on_the_results": {"notes": ["By Löwdin's projections, Al's p orbital along the axis of Vzz holds 0.38 electrons, and the two across it 0.39 each on average. These counts move charge from anions to cations, so they compare only between sites with like neighbours, and to about 0.03 electron. In our tests an imbalance of under 0.2 electron followed the gradient poorly."]}, "run_times": {"this_property": ["r²SCAN single point with electric field gradients (10 atoms, 245 k-points): 12 s on 4 vCPUs (AMD EPYC).", "r²SCAN single point (10 atoms, 245 k-points): 15 s on 4 vCPUs (AMD EPYC).", "Together these used 1.8 vCPU-minutes."]}}